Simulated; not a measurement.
{"formula": "Ti5P3", "space_group": "Pnma", "property": "orbital make-up of the electronic states", "method": {"name": "r²SCAN, with Löwdin's projections of the states", "program": "our DFT code", "known_error": "In our tests on 61 crystals, our DFT code and VASP agreed within 0.05 eV on a centre and 1 point on a share nine times in ten, but another choice of orbitals often changes a share by 10 to 60% of itself, and typically moves a centre by 0.1 eV, or by 0.3 for an early metal's d and 0.7 for a metal's p."}, "notes": ["Our DFT code projects the states on free atoms' orbitals, made orthogonal by Löwdin's method, and our own script averages over energy, so counts and shares are approximate.", "A shell's centre is the mean energy of the middle 80% of its filled states, over all its element's atoms, and its marks are the means around their 10% and 90% points. Its count includes its share of the bonds, so a formally empty shell has one too.", "Energies are from the Fermi level, and states are counted down to −17 eV. A shell may have gaps between its marks, so its centre is a mean and needn't be a level. Weight in a distant band can pull a mark far out, and the centre too.", "Densities of states are of both spins, and are converged to about 5%, except beside narrow peaks and in dips. Those at the Fermi level are averaged over about 0.1 eV, so beside a steep edge they take in its tail.", "The rest of the states lies in shells that aren't named, such as most elements' outer s, or in no orbital, as between the atoms. Most metals' empty p shells aren't projected on, so their neighbours' counts and shares take in part of that weight."], "caution": "The crystal's structure or ground state is in some doubt; see the notes after the results.", "structure": {"cell": {"a": 9.77, "b": 7.402, "c": 6.489}, "sites": [["Ti", "4c", -0.0001, 0.25, 0.0301], ["Ti", "4c", 0.2074, 0.25, 0.645], ["Ti", "4c", 0.2764, 0.25, 0.1567], ["Ti", "8d", 0.0729, 0.5451, 0.3059], ["P", "4c", 0.0137, 0.25, 0.4229], ["P", "8d", 0.1738, 0.0091, 0.9287]], "relaxed_in": "r²SCAN", "starting_structure": "a calculated one from the Materials Project"}, "values": {"filled_shells": {"Ti 3d": {"electrons_per_atom": 3.1, "centre_eV": -2.1, "lower_mark_eV": -6.0, "upper_mark_eV": -0.3}, "P 3p": {"electrons_per_atom": 3.9, "centre_eV": -4.39, "lower_mark_eV": -6.1, "upper_mark_eV": -3.0}}, "states_at_the_fermi_level_per_eV_per_atom": 0.56, "mean_states_per_eV_per_atom_in_ranges_from_the_fermi_level": {"−1.5 to 0 eV": 0.73, "−0.3 to 0 eV": 0.63, "0 to 0.3 eV": 0.72, "0 to 1.5 eV": 0.86}, "shares_at_the_fermi_level_percent": {"Ti 3d": 89, "P 3p": 4, "the rest": 7}, "states_at_the_fermi_level_per_eV_per_atom_of_its_element": {"Ti 3d": 0.79, "P 3p": 0.062}}, "ground_state": {"method": "r²SCAN", "program": "our DFT code", "energy_above_hull_meV_per_atom": 22, "magnetic_order": "none"}, "notes_on_the_results": {"notes": ["Within 1.5 eV of the Fermi level the density of states, per eV and atom and averaged over about 0.1 eV, is highest (1.23) at +1.25 eV. Within 1.5 eV of the Fermi level it is lowest (0.54) at −0.50 eV.", "The remaining notes are on the crystal's structure and ground state.", "Learned potentials relaxed some other structures of this formula and put them higher, and DFT didn't calculate them, so one may still be lower."]}, "run_times": {"this_property": ["Our DFT code, r²SCAN single point with density of states (32 atoms, 120 k-points, 630-point k-mesh for the density of states): 88 s on 16 vCPUs (AMD EPYC)."]}}